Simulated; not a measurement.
{"formula": "Sr4BiPt4O11", "space_group": "P-1", "property": "relaxed structure and formation energy", "method": {"name": "r²SCAN", "program": "our DFT code", "known_error": "On oxides and halides in our tests, it missed measured formation enthalpies by 0.07 eV per atom and volumes by 1% on average. Its competing phases and elements may have used any of our builds. Put on one zero, their energies agreed within 0.13 meV per atom in nine of ten, but about one magnetic run in fifty ended in another state."}, "notes": ["A learned potential took the relaxation's first steps, and DFT finished it. No distortion of lower symmetry was looked for, except any that an order of spins or orbitals brings, so the crystal may be unstable against one.", "The values with spin–orbit coupling rest on a further run, with no atom moved and the spins started along c. All the others leave it out. In our tests on six compounds, our DFT code and VASP differed by 0.01 eV per atom on average in the coupling's effect on the formation energy.", "The hull is built from a list of measured and predicted phases of these elements, in the same method. Most of those were relaxed by a learned potential and then loosely by DFT, which in a few left the potential's cell as it was.", "In our tests the cohesive energies of 22 transition metals missed by 0.4 eV per atom on average, and a compound carries its elements' errors in proportion.", "Without spin–orbit coupling, which lowers free atoms of Tl, Pb, Bi and Po, the cohesive energy is too high.", "A label such as Sr1 counts that element's sites, in the structure's order.", "The formation energy is relative to fcc Sr (ferromagnetic in r²SCAN, unlike the real metal; the moments lower that metal by about 8 meV per Sr atom), rhombohedral Bi, fcc Pt and O₂ molecules.", "Our list of phases has no other structure of this formula, so none was compared.", "Its gap is called direct or indirect in the zone of the magnetic cell, which is twice as large as the crystal's primitive cell and folds its bands.", "The magnetic orders were compared without spin–orbit coupling, which is strong on Pt, and can change which is lowest.", "r²SCAN can choose the wrong magnetic order, or give one to a crystal that really has none."], "caution": "Some of these results are doubtful; see the notes after them.", "structure": {"cell": {"a": 5.703, "b": 9.92, "c": 10.19, "alpha": 87.89, "beta": 89.7, "gamma": 89.73}, "sites": [["Sr", "2i", 0.2483, 0.3846, 0.006], ["Sr", "2i", 0.2485, 0.0316, 0.106], ["Sr", "2i", 0.2489, 0.1222, 0.4579], ["Sr", "2i", 0.2515, 0.4744, 0.3763], ["Bi", "2i", 0.2925, 0.7457, 0.7722], ["Pt", "2i", 0.248, 0.368, 0.6788], ["Pt", "2i", 0.2494, 0.1182, 0.7762], ["Pt", "2i", 0.2506, 0.8037, 0.3978], ["Pt", "2i", 0.2518, 0.7096, 0.1487], ["O", "2i", 0.003, 0.3291, 0.5389], ["O", "2i", 0.0027, 0.5703, 0.1952], ["O", "2i", 0.0076, 0.9463, 0.3461], ["O", "2i", 0.0153, 0.1678, 0.9144], ["O", "2i", 0.2501, 0.9332, 0.8654], ["O", "2i", 0.2543, 0.6353, 0.9475], ["O", "2i", 0.3383, 0.2535, 0.2321], ["O", "2i", 0.484, 0.1663, 0.9128], ["O", "2i", 0.4957, 0.9449, 0.3493], ["O", "2i", 0.4971, 0.3299, 0.5394], ["O", "2i", 0.4958, 0.4281, 0.804]], "relaxed_in": "r²SCAN", "before_relaxation": {"source": "a guess, made by putting other elements into another crystal's structure, and relaxing or resizing it with learned potentials", "space_group": "P-1", "cell": {"a": 5.737, "b": 9.96, "c": 10.088, "alpha": 89.34, "beta": 89.46, "gamma": 89.73}, "sites": [["Sr", "2i", 0.2471, 0.3843, 0.0085], ["Sr", "2i", 0.2476, 0.0289, 0.1078], ["Sr", "2i", 0.2497, 0.123, 0.4598], ["Sr", "2i", 0.2516, 0.4746, 0.3783], ["Bi", "2i", 0.2938, 0.7431, 0.7761], ["Pt", "2i", 0.248, 0.3715, 0.6812], ["Pt", "2i", 0.2491, 0.1202, 0.7771], ["Pt", "2i", 0.2501, 0.801, 0.3946], ["Pt", "2i", 0.2527, 0.7077, 0.1466], ["O", "2i", 0.003, 0.3299, 0.5395], ["O", "2i", 0.0087, 0.5655, 0.1916], ["O", "2i", 0.0093, 0.9452, 0.3451], ["O", "2i", 0.0139, 0.172, 0.9169], ["O", "2i", 0.248, 0.9328, 0.8656], ["O", "2i", 0.2584, 0.6351, 0.9573], ["O", "2i", 0.3415, 0.2518, 0.2316], ["O", "2i", 0.4845, 0.169, 0.9148], ["O", "2i", 0.4941, 0.9436, 0.349], ["O", "2i", 0.4987, 0.3303, 0.54], ["O", "2i", 0.5, 0.4321, 0.8076]]}}, "values": {"formation_energy_eV_per_atom": -1.768, "energy_above_hull_meV_per_atom": 2, "cohesive_energy_eV_per_atom": 4.94, "band_gap_eV": 0.19, "gap_is_direct": true, "least_direct_gap_eV": 0.19, "density_g_per_cm3": 8.74, "volume_Å3_per_atom": 14.4, "magnetic_order": "antiferromagnetic", "kind_of_order_is_decided_in_this_method": true, "net_moment_μB_per_formula_unit": 0.0, "formation_energy_with_spin_orbit_eV_per_atom": -1.756, "band_gap_with_spin_orbit_eV": 0.17, "dimensions_of_bonding": 3, "is_polar": false, "nearest_neighbours_Å": {"Pt–O": 2.01, "Bi–O": 2.07, "Sr–O": 2.49}, "neighbours": {"Sr1": "10 O at 2.52 to 3.11 Å", "Sr2": "10 O at 2.49 to 2.96 Å", "Sr3 and Sr4": "7 O at 2.49 to 2.73 Å", "Bi": "3 O (1 at 2.07, 1 at 2.11 and 1 at 2.13 Å) [BiO₃ trigonal pyramid]", "Pt1 and Pt3": "4 O at 2.02 to 2.05 Å and 1 Pt at 2.63 to 2.74 Å [PtO₄ square]", "Pt2": "5 O at 2.01 to 2.05 Å and 1 Pt at 2.63 Å [PtO₅ square pyramid]", "Pt4": "5 O (3 at 2.03, 1 at 2.04 and 1 at 2.20 Å) and 1 Pt at 2.74 Å [PtO₅ square pyramid]", "O1, O4, O8 and O10": "2 Pt at 2.01 to 2.05 Å (114 to 116° apart) and 3 Sr at 2.49 to 2.74 Å", "O2, O3, O9 and O11": "2 Pt at 2.02 to 2.05 Å (115 to 116° apart) and 3 Sr (2 at 2.49 to 2.54 and 1 at 2.90 to 3.11 Å)", "O5": "1 Pt at 2.02 Å, 1 Bi at 2.13 Å (Pt–O–Bi 126°) and 3 Sr (1 at 2.67, 1 at 2.88 and 1 at 2.90 Å)", "O6": "1 Bi at 2.07 Å, 1 Pt at 2.20 Å (Bi–O–Pt 128°) and 3 Sr (1 at 2.54, 1 at 2.88 and 1 at 2.91 Å)", "O7": "1 Bi at 2.11 Å and 4 Sr (1 at 2.64, 2 at 2.65 and 1 at 2.73 Å)"}, "shortest_distances_of_other_pairs_Å": {"Sr–Pt": 3.21, "Sr–Sr": 3.56, "Sr–Bi": 3.67, "Bi–Pt": 3.7}, "lowest_mixture_of_other_formulas": [{"formula": "Sr3Pt2O6", "space_group": "C2/c", "share_of_atoms": 0.458, "formation_energy_eV_per_atom": -2.05, "structure_is_by_analogy": true}, {"formula": "SrPt2O4", "space_group": "P-1", "share_of_atoms": 0.35, "formation_energy_eV_per_atom": -1.447, "structure_is_by_analogy": true}, {"formula": "SrBi2O4", "space_group": "C2/m", "share_of_atoms": 0.175, "formation_energy_eV_per_atom": -1.855, "structure_is_from": "the Materials Project"}, {"formula": "Pt", "share_of_atoms": 0.017}], "energy_above_that_mixture_meV_per_atom": 2}, "notes_on_the_results": {"notes": ["Through their 10 O, Sr1 and Sr2 each share faces with 4 Sr and 3 Pt, edges with 1 Bi and 2 Pt, and corners with 7 Sr, 2 Bi and 2 Pt. Through their 7 O, Sr3 and Sr4 each share faces with 2 Sr, edges with 2 Sr and 5 Pt, and corners with 5 Sr, 1 Bi and 2 Pt. Through its 3 O, Bi shares edges with 2 Sr, and corners with 6 Sr and 2 Pt. Through their 4 O, Pt1 and Pt3 each share edges with 5 Sr, and corners with 2 Sr and 4 Pt (Pt–O–Pt 114 to 116°). Through their 5 O, Pt2 and Pt4 each share faces with 3 Sr, edges with 2 Sr, and corners with 2 Sr, 1 Bi and 4 Pt (Pt–O–Pt 115 to 116°).", "The relaxed crystal is itself among the listed phases, one built by analogy with a form of Sr₄PbPt₄O₁₁.", "Spin–orbit coupling changes the gap by at most a third, and on average narrows the direct gaps by under a third of the least one, so the bands are taken not to be inverted by it. Its band edges weren't searched for again with spin–orbit coupling, so its gap with that may be too wide.", "Without a U, the gap in r²SCAN of a compound with moments on an open d shell can be several times too narrow."]}, "run_times": {"relaxation_and_ground_state": ["The learned potential PET-MAD, first guess at the structure, which DFT may not use (40 atoms): 15 s on 4 vCPUs (Intel Xeon).", "Our DFT code, r²SCAN single point, 19 runs: from 18 s (40 atoms, 40 k-points, light settings) to 3.0 min (80 atoms, 96 k-points, spin-polarised) on 16 vCPUs (AMD EPYC), summing to 18 min.", "Our DFT code, r²SCAN relaxation (40 atoms, 64 k-points, spin-polarised, 9 steps): 3.6 min on 16 vCPUs (AMD EPYC).", "Our DFT code, r²SCAN single point with band energies, 4 runs (80 atoms, spin-polarised): from 1.8 min (3×3×3 k-mesh, bands at 14 k-points) to 7.2 min (96 k-points, bands at 120 k-points) on 16 vCPUs (AMD EPYC), summing to 18 min.", "Our DFT code, r²SCAN+SOC single point with band energies (80 atoms, 3×3×3 k-mesh, bands at 14 k-points): 9.6 min on 16 vCPUs (AMD EPYC).", "Together these used 13 vCPU-hours."]}}